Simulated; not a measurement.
{"formula": "MnCO3", "space_group": "R-3c", "property": "refractive index and optical absorption", "method": {"name": "r²SCAN+U by independent particles, moved to HSE06's gap, without excitons, local fields, phonons or spin–orbit coupling", "program": "dft", "known_error": "We have no test on magnets, and in our tests on 54 other crystals with direct gaps over 1.2 eV, it missed the refractive index measured below the gap by 3% on average."}, "notes": ["In a magnet one shift for all transitions is crude, and those within an ion's own shell, which colour many such crystals, are missing.", "The onsets share the error of HSE06's gap. We have no test on such salts of divalent manganese, and in our tests on ten ionic halides without moments, to which it gave 4 to 6 eV, HSE06 was 1.1 to 2.6 eV narrower than the measured band gap.", "Coordinates of k are in the reciprocal axes of the conventional cell.", "The remaining notes are on the crystal's structure and ground state.", "In our tests on oxides of divalent Mn or Ni, the gap in r²SCAN with a U was mostly too narrow, by up to 1.8 eV.", "r²SCAN+U can choose the wrong magnetic order, or give one to a crystal that really has none."], "values": {"refractive_index_at_long_wavelengths": 1.75, "electronic_permittivity": 3.06, "refractive_index_at_589_nm": 1.77, "refractive_index_at_589_nm_by_polarisation": {"across c": 1.84, "along c": 1.63}, "birefringence_at_long_wavelengths": 0.201, "birefringence_at_589_nm": 0.214, "abbe_number": 47, "onset_of_direct_absorption_at_1_per_μm_eV": 5.59, "onset_above_band_gap_eV": 0.18, "onset_of_direct_absorption_at_10_per_μm_eV": 5.85, "direct_absorption_at_589_nm_per_μm": 0, "efficiency_of_an_ideal_solar_cell_0.5_μm_thick_by_direct_absorption_percent": 0.0}, "measured": ["The measured refractive index is 1.816, for light polarised in the basal plane, extrapolated to pure MnCO₃, by fitting indices against composition, on natural crystals (assessed by Wayland, 1942).", "An index that is measured with visible or near-infrared light lies above its long-wavelength limit, and the more so the nearer the light is to the gap.", "Measured: refractive index 1.738 (calcite type, geometric mean of ordinary (twice) and extraordinary indices).", "Measured: refractive index 1.816 (rhodochrosite, single crystal, at 589 nm, in the basal plane, typical natural crystal, varies with composition).", "Measured: refractive index 1.6 (rhodochrosite, along c, natural mineral).", "Measured: refractive index 1.82 (rhodochrosite, single crystal, at 589 nm, in the basal plane).", "Measured: refractive index 1.597 (rhodochrosite, at 589 nm, along c, natural mineral).", "Measured: refractive index 1.816 (rhodochrosite, at 589 nm, in the basal plane, natural mineral).", "Measured: refractive index 1.6 (rhodochrosite, single crystal, at 589 nm, along c).", "Measured: size of the birefringence 0.22 (rhodochrosite, at 589 nm).", "Measured: size of the birefringence 0.219 (rhodochrosite, at 589 nm)."], "structure": {"cell": {"a": 4.784, "c": 15.609}, "sites": [["Mn", "6b", 0, 0, 0], ["C", "6a", 0, 0, 0.25], ["O", "18e", 0.2688, 0, 0.25]], "relaxed_in": "r²SCAN+U (U = 1.7 eV on Mn)", "starting_structure": "a calculated one from the Materials Project"}, "ground_state": {"method": "r²SCAN+U", "program": "dft", "energy_above_hull_meV_per_atom": 0, "magnetic_order": "antiferromagnetic"}, "notes_on_the_results": {"notes": ["Every transition is moved up by 1.05 eV, which makes the least direct gap 5.59 eV, as in HSE06. The band gap in HSE06 is 5.41 eV, and without phonons nothing is absorbed between the two.", "The transition across r²SCAN+U's least direct gap, at the zone-boundary point k = (0, 0, 1.5), is weak: its Kane energy 2|p|²/m is 0.64 eV, as a mean over polarisations (0.96 across c and 0.00 along c). That is summed over the 2 transitions within about 0.03 eV of the lowest. The first transition at that point whose mean Kane energy is 1 eV or more lies 2.36 eV higher.", "Some polarisation reaches 1 per μm at 5.59 eV, and at 5.70 eV all of them do, a spread of 0.11 eV. By axis, it is first reached at 5.59 eV across c and 5.70 eV along c.", "Up to 13 eV, the mean ε₂, smoothed by 0.1 eV, has peaks of 2.1 at 6.0 eV, 2.9 at 8.0 eV and 3.7 at 9.1 eV.", "The remaining notes are on the crystal's structure and ground state.", "The crystal's relaxation began in space group Cc with 10 atoms in the primitive cell, and ended within 0.03 Å of the higher symmetry of space group R-3c."]}, "run_times": {"this_property": ["HSE06 single point with band energies (10 atoms, 48 k-points, bands at 4 k-points, spin-polarised): 43 s on 16 vCPUs (Intel Xeon).", "r²SCAN+U single point with independent-particle optics (10 atoms, 384 k-points, 73 bands, k·p interpolation between the k-points, spin-polarised): 89 s on 16 vCPUs (Intel Xeon).", "r²SCAN+U single point with independent-particle optics (10 atoms, 384 k-points, 1 k-point for the optics, 28 empty bands, spin-polarised): 65 s on 16 vCPUs (Intel Xeon).", "Together these used 53 vCPU-minutes."]}}